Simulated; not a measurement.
{"formula": "BaHgSe2", "space_group": "Pmc2_1", "property": "point defect", "of": {"defect": "Se on Hg's site", "site": ["Hg", "2b", 0.5, 0.3515, 0.8395]}, "method": {"name": "r²SCAN+rVV10 supercell at one k-point, searched from several starting structures in PBEsol, corrected for its size, and set against HSE06's band edges", "program": "VASP 6.6.1, with our DFT code for the band edges and the permittivity, and pydefect 0.10.1 for the correction"}, "notes": ["Charges from +4 to −2 were calculated, in a supercell of 64 atoms whose images lie 11.6 Å apart. There, at one mean-value k-point, away from Γ, VASP relaxed 24 defect structures with PBEsol, and then, with r²SCAN+rVV10, the best at each charge that the defect held. A relaxation stops, often at its first step in the second functional, once it is predicted to gain under 4 meV more in the first or 8 meV in the second, and that gain is counted. One that runs out of steps may have up to 50 meV left. The size correction (after Kumagai and Oba) uses a static permittivity of 13.6 to 16.4 by axis. Of two sites it is on the one that is lowest at a charge of +4, by 0.33 eV in PBEsol. Its other charges were started only there, and on another site its levels may differ.", "Only the nearest neighbours are listed, so longer bonds may be left out.", "The remaining notes are on the crystal's structure and ground state.", "Without spin–orbit coupling, a narrow gap in r²SCAN+rVV10 of a compound of Sb, Te, Hg or Tl can be too wide as well as too narrow."], "caution": "Some of these results are doubtful; see the notes after them.", "structure": {"cell": {"a": 4.374, "b": 14.906, "c": 7.608}, "sites": [["Ba", "2a", 0, 0.1012, 0], ["Ba", "2a", 0, 0.3916, 0.3201], ["Hg", "2b", 0.5, 0.1433, 0.5066], ["Hg", "2b", 0.5, 0.3515, 0.8395], ["Se", "2a", 0, 0.2263, 0.621], ["Se", "2b", 0.5, 0.0164, 0.2755], ["Se", "2b", 0.5, 0.2603, 0.1116], ["Se", "2b", 0.5, 0.4701, 0.6113]], "relaxed_in": "r²SCAN+rVV10", "starting_structure": "a measured one from the Crystallography Open Database"}, "values": {"host_band_gap_eV": 1.56, "stable_charges": [2, 1, 0, -2], "further_charges_may_be_stable": true, "transition_levels": [{"charges": "+2/+1", "above_valence_band_eV": 0.29, "below_conduction_band_eV": 1.28}, {"charges": "+1/0", "above_valence_band_eV": 0.53, "below_conduction_band_eV": 1.04}, {"charges": "0/-2", "above_valence_band_eV": 1.1, "below_conduction_band_eV": 0.47}], "formation_energy_with_fermi_level_at_valence_band_top_eV": {"+2": 0.04, "+1": 0.33, "0": 0.86, "-1": 1.96, "-2": 3.05}, "formation_energy_with_fermi_level_in_mid_gap_eV": 0.86, "growth_for_these_energies": {"favours_the_defect": "most", "chemical_potentials_from_elements_at_0_K_eV": {"Se": -0.12, "Hg": -0.39}, "in_equilibrium_with": ["solid Ba₂HgSe₅ (structure by analogy)"]}, "opposite_growth": {"chemical_potentials_from_elements_at_0_K_eV": {"Se": -0.63, "Hg": 0.0}, "in_equilibrium_with": ["elemental Hg", "solid Ba₂HgSe₃ (structure by analogy)"], "adds_to_formation_energy_eV": 0.89}, "unpaired_electrons": {"+2": 0, "+1": 1, "0": 0, "-2": 0}, "capture_of_a_carrier": {"charge_before": 1, "captures": "electron", "zero_phonon_line_eV": 1.04, "relaxation_energy_eV": 0.42, "mean_phonon_energy_meV": 16, "huang_rhys_factor": null, "classical_barrier_to_nonradiative_capture_eV": 0.22, "emission_peak_if_radiative_eV": 0.61, "emission_width_at_300_K_eV": 0.35}}, "ground_state": {"method": "r²SCAN+rVV10", "program": "our DFT code", "energy_above_hull_meV_per_atom": 0, "magnetic_order": "none"}, "notes_on_the_results": {"notes": ["Aligned by the mean electrostatic potential, HSE06's valence-band top lies 0.25 eV below r²SCAN+rVV10's, and its conduction-band bottom 0.16 eV above r²SCAN+rVV10's, whose gap is 1.15 eV with the supercell's settings. These values leave out spin–orbit coupling, which narrows the ground state's gap by 0.08 eV. Unless it is said below, a deep level stays put while those edges move, so its depth changes by that edge's shift.", "The level (0/−2) takes more than one electron at once, but there the charge −1 lies 0.01 eV higher, so near that a negative U isn't shown.", "At a charge of +2, it has 3 Se at 2.35 to 2.40 Å, where Hg had 2 Se at 2.48 Å, and lies 1.2 Å off the site, and 2 Hg atoms have moved 0.6 to 0.8 Å off their sites. At a charge of +1, with one unpaired electron and 74% of the atoms' spin on three Se, it has 3 Se at 2.39 to 2.57 Å, where Hg had 2 Se at 2.48 Å, and lies 0.9 Å off the site, and one Hg atom has moved 0.8 Å away from the defect's site. At a charge of 0, it has 3 Se at 2.52 to 2.71 Å, where Hg had 2 Se at 2.48 Å, and lies 0.9 Å off the site. At a charge of −2, it has 3 Se at 2.52 to 3.05 Å, where Hg had 2 Se at 2.48 Å, and lies 0.5 Å off the site.", "At a charge of +1 the defect can capture an electron from the conduction-band bottom, which frees 1.04 eV. The atoms then move, by 11.4 amu^½ Å in mass-weighted distance, and give 0.42 eV to phonons, so the emission peaks at 0.61 eV. Of that relaxation, 0.10 eV is the correction for the cell's size, mostly for the ions' polarisation beyond it. The motion and its forces are only those within the cell. By the forces that set off that motion, the phonons' mean energy is 16 meV, and so the Huang–Rhys factor is 27. That makes the band 0.19 eV wide at half its height in the cold, and 0.35 eV at 300 K. The two states' parabolas cross 0.22 eV up, which is the classical barrier to capture without light. Any error in HSE06's gap passes into these energies. Stiff modes rule the phonons' mean energy, and far softer ones the atoms' motion, so that Huang–Rhys factor can't be trusted. In our tests in GaN, this method's emission peaks were 0.15 to 0.9 eV too low.", "That near the valence-band top, and at so high a charge, (+2/+1) may not lie in the gap at all, given the error of the correction for the cell's size.", "With the Fermi level less than 0.04 eV below the conduction-band bottom its energy is below zero, so it would form until it had pushed the Fermi level back."], "on_the_method": {"known_error": "This sort of defect wasn't checked systematically, but donors' levels deeper than 0.1 eV were 0.4 eV from measured ones on average, and anion vacancies' 0.6 eV; formation energies were 0.5 eV off for Schottky and Frenkel pairs, nearly all in halides, and a like calculation of neutral oxygen vacancies was 0.8 eV off."}}, "run_times": {"this_property": ["Our DFT code, r²SCAN single point, 2 runs (16 atoms): 19 s (24 k-points) and 53 s (80 k-points) on 4 vCPUs (AMD EPYC).", "Our DFT code, r²SCAN single point with band energies (16 atoms, 24 k-points, bands at 44 k-points): 22 s on 16 vCPUs (Intel Xeon).", "Our DFT code, r²SCAN single point with band energies, 2 runs (16 atoms, 24 k-points): 22 s (bands at 7 k-points) and 26 s (bands at 8 k-points) on 4 vCPUs (AMD EPYC).", "Our DFT code, HSE06 single point with band energies (16 atoms, 30 k-points, bands at 2 k-points): 3.6 min on 32 vCPUs (Intel Xeon).", "Our DFT code, r²SCAN single point with band energies (16 atoms, 40 k-points, bands at 4 k-points): 28 s on 4 vCPUs (AMD EPYC).", "Our DFT code, r²SCAN DFPT Γ-point phonons, permittivity and Born charges with their ground state (16 atoms, 60 k-points, 180-point k-mesh for the density and further k-points of its own for the field's response): 4.5 min on 16 vCPUs (AMD EPYC).", "pydefect, finite-size charge corrections, 25 runs: 2 to 3 s each on 4 vCPUs, summing to 59 s.", "Its runs, timed or not, include those on the perfect crystal, and any on an element, but not those behind its hull of competing phases."]}}